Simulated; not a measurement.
{"formula": "Y2PdSn", "space_group": "Amm2", "property": "optical response and colour of a metal", "method": {"name": "r²SCAN", "program": "dft", "known_error": "In our tests on 21 metals, its reflectance near 633 nm missed the measured one by 4 percentage points in the median, but by 19 to 28 in copper, TiN and AuAl₂, and in an earlier test by 38 in VN."}, "notes": ["The spectrum is that of independent particles, without local fields or spin–orbit coupling. The free electrons' damping isn't calculated, but taken as 0.1 eV. The transitions between bands are smeared by 0.1 eV, and their lifetimes, which would smooth peaks and dips, are left out.", "A reflectance is a flat surface's at normal incidence, and the colour is that of its mirror reflection in daylight. They and ε are means over polarisations. The film is free-standing and has that mean ε, and the sunlight is AM1.5G. The sphere is far smaller than the wavelength, and a value for a range is a mean over photon energy. The dip is the lowest clear local minimum from 390 to 750 nm, and its place is only rough.", "The lowest plasmon is taken as the first energy at which ε₁ rises through zero with an ε₂ under 2, or under 5 if that zero is sharp. The strongest peak of energy loss can lie far higher. Over 8 eV ε₁ often grazes zero, so the plasmon can be many eV wide, and another zero could have counted. Its energy hasn't been tested against measurement."], "structure": {"cell": {"a": 4.458, "b": 4.024, "c": 11.222}, "sites": [["Y", "2a", 0, 0, 0], ["Y", "2b", 0.5, 0, 0.2843], ["Pd", "2a", 0, 0, 0.7289], ["Sn", "2b", 0.5, 0, 0.5655]], "relaxed_in": "r²SCAN", "starting_structure": "a calculated one from the Open Quantum Materials Database"}, "values": {"unscreened_plasma_energy_of_free_electrons_eV": 2.86, "least_unscreened_plasma_energy_over_polarisations_eV": 1.48, "polarisation_of_plasmon_and_onset": "along b", "lowest_plasmon_eV": 12.92, "interband_onset_eV": null, "reflectance_percent": {"450 nm": 40, "550 nm": 53, "633 nm": 51, "650 nm": 51}, "permittivity_at_633_nm": {"ε1": 0.92, "ε2": 18}, "dip_in_reflectance": {"wavelength_nm": 720, "reflectance_percent": 47}, "interband_ε2": {"0.5 eV": 31, "0.75 eV": 33, "1 eV": 28, "1.25 eV": 28, "1.5 eV": 18, "2 eV": 17, "3 eV": 8.5, "5 eV": 8.0}, "colour_CIELAB": {"L*": 77, "a*": -6, "b*": 12, "C*": 13}, "sunlight_absorbed_by_an_opaque_piece_percent": 48, "daylight_through_a_10_nm_film_percent": 29, "width_of_hyperbolic_range_eV": 0.15, "absorption_of_a_small_sphere_in_water_um2_per_um3": {"400 to 700 nm": 21, "700 to 1350 nm": 6.5}, "mean_interband_ε2_from_800_to_2500_nm": 29}, "ground_state": {"method": "r²SCAN", "program": "dft", "energy_above_hull_meV_per_atom": 60, "magnetic_order": "none"}, "notes_on_the_results": {"notes": ["The free electrons' plasma energy is 2.86 eV (2.4 along a, 4.1 along b and 1.5 along c). The plasmon is given for light polarised along b, where the crystal conducts best. That polarisation's ε₁ first rises through zero at 1.70 eV, but with an ε₂ of 13 that is too damped to count as a plasmon. The lowest zero that is sharp, or has little loss, is the plasmon at 12.92 eV.", "Up to 8 eV, the mean ε₂ of the transitions between bands has a local peak of 33 at 0.7 eV. For light polarised along b, the ε₂ of the transitions between bands is already over 1 at 0.3 eV, the lowest energy that is looked at, so no onset is given. A clear window, in which it stays under 1 just above the plasmon, is looked for only where the plasmon lies under 5 eV.", "At 633 nm, by axis, ε is 0.84 + 18i along a, −1.5 + 14i along b and 3.4 + 21i along c.", "The absorption of a small sphere of it in water has no strong, clear peak between 0.5 and 5 eV, but rises to 53 μm² per μm³ by 5 eV. The sphere's plasmon needs ε₁ near −3.5 and a small ε₂.", "From 0.3 eV, the lowest energy that is looked at, to 0.45 eV the crystal is hyperbolic: ε₁ is negative for one polarisation and positive for another, and in both larger in size than ε₂. The loss matters least at 0.30 eV, where ε is −8.6 + 45i along a, −121 + 87i along b and 30 + 13i along c. Its upper end is set by the negative ε₁, and just beyond it ε is −49 + 50i along b.", "The remaining notes are on the crystal's structure and ground state.", "Another structure of this formula, one from Alexandria in space group P2_1/m, lies 43 meV per atom below the crystal."]}, "run_times": {"this_property": ["r²SCAN single point with independent-particle optics (4 atoms, 576 k-points, 72 bands, k·p interpolation between the k-points): 56 s on 4 vCPUs (Intel Xeon)."]}}